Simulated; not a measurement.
{"formula": "BaCaAs2", "space_group": "P-62m", "property": "band gap", "method": {"name": "HSE06, without phonons or spin–orbit coupling, but for the values that name the coupling", "program": "dft", "known_error": "In our tests on 27 semiconductors to which it gave under 1 eV, HSE06 missed the measured gap by 0.2 eV on average."}, "notes": ["In our tests on 16 gaps under 4 eV, HSE06 with the coupling was 0.2 eV narrower than measured on average, and it can be 1 eV narrower in an ionic crystal."], "caution": "The crystal's structure or ground state is in some doubt; see the notes after the results.", "structure": {"cell": {"a": 8.212, "c": 6.367}, "sites": [["Ba", "3f", 0.3598, 0, 0], ["Ca", "3g", 0.6858, 0, 0.5], ["As", "2e", 0, 0, 0.2081], ["As", "4h", "1/3", "2/3", 0.3069]], "relaxed_in": "r²SCAN+rVV10", "starting_structure": "a calculated one from the Open Quantum Materials Database"}, "values": {"band_gap_eV": 0.57, "gap_type": "indirect", "valence_top_at": "Γ", "conduction_bottom_at": "A", "least_direct_gap_eV": 0.98, "least_direct_gap_at": "H", "band_gap_with_spin_orbit_eV": 0.49}, "ground_state": {"method": "r²SCAN+rVV10", "program": "dft", "energy_above_hull_meV_per_atom": 36, "band_gap_eV": 0.22, "magnetic_order": "none"}, "notes_on_the_results": {"notes": ["The gap with spin–orbit coupling is HSE06's, less the 0.08 eV that the coupling takes from the gap in r²SCAN on this structure.", "The remaining notes are on the crystal's structure and ground state.", "Another structure of this formula, one from OQMD in space group P-6m2, lies 34 meV per atom below the crystal."]}, "run_times": {"this_property": ["HSE06 single point with band energies, 2 runs (12 atoms, 80 k-points, bands at 3 k-points): 56 to 65 s each on 16 vCPUs (AMD EPYC).", "r²SCAN single point, 2 runs (12 atoms): 10 s (36 k-points) and 20 s (150 k-points) on 4 vCPUs (AMD EPYC).", "r²SCAN single point with band energies (12 atoms, 80 k-points, bands at 64 k-points): 15 s on 16 vCPUs (AMD EPYC).", "r²SCAN single point with band energies (12 atoms, 80 k-points, bands at 21 k-points): 28 s on 4 vCPUs (AMD EPYC).", "r²SCAN+SOC single point with band energies (12 atoms, 80 k-points, with a search for the band edges over many further k-points): 42 s on 16 vCPUs (AMD EPYC).", "Together these used 51 vCPU-minutes.", "Of these, the runs added for a study of the band edges with spin–orbit coupling (methods run: r²SCAN, r²SCAN+SOC) used 19 vCPU-minutes.", "A calculation may also rest on runs that weren't added for it."]}}